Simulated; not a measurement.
{"formula": "NaBr", "space_group": "Fm-3m", "property": "the optical frequencies, with the atoms that move in each", "method": {"name": "lattice dynamics at Γ, starting from the crystal as relaxed in rev-vdW-DF2", "program": "VASP 6.6.1", "run_in": "rev-vdW-DF2", "as_run": ["VASP calculated the vibrations at Γ from displacements in rev-vdW-DF2, for the relaxed crystal."], "in_general": "The harmonic frequencies at the zone centre of the primitive cell are calculated in the ground state's own method and magnetic order, for a metal or an insulator. They leave out the longitudinal shift, anharmonicity and the rest of the zone, so they can't show that a crystal is stable. Against 15 or more crystals' measurements, r²SCAN's and HSE06's highest frequency was typically 2 or 3% off, more if soft. Our DFT code gives the force constants, or VASP the forces on displaced atoms, from which our own scripts take them. The scripts impose the crystal's symmetry and the acoustic sum rule, and find the modes."}, "notes": ["VASP calculated the vibrations at Γ from displacements in rev-vdW-DF2, for the relaxed crystal."], "values": {"lowest_optical_vibration_at_Γ_in_cm⁻¹": 139, "highest_vibration_at_Γ_without_the_longitudinal_shift_in_cm⁻¹": 139}, "structure": {"cell": {"a": 5.952}, "sites": [["Na", "4a", 0, 0, 0], ["Br", "4b", 0.5, 0.5, 0.5]], "relaxed_in": "rev-vdW-DF2", "starting_structure": "a measured one from the Crystallography Open Database"}, "notes_on_the_results": {"notes": ["Optical vibrations at Γ in cm⁻¹: 139 (×3). Its kinetic energy is 78% Na and 22% Br. In a polar crystal these are the transverse frequencies.", "Each element's frequency in cm⁻¹, if one of its atoms moved in every primitive cell, all in step, with the other atoms held, as a root mean square over sites and directions: Na 122 and Br 66. The root mean square of all the frequencies at Γ, with the three acoustic ones as zero, is 98 cm⁻¹."]}, "run_times": {"this_calculation": ["VASP, rev-vdW-DF2 forces in one displaced cell for Γ phonons, 2 runs (2 atoms, 6×6×6 k-mesh): 16 s each on 16 vCPUs (AMD EPYC)."]}}